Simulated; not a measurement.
{"film": "amorphous In–Ga–Sn oxide (In:Ga:Sn = 4:1:1)", "defect": "one added H", "series": "Added H atoms in amorphous In–Ga–Sn oxide (In:Ga:Sn = 4:1:1), from site to site", "method": "Plane-wave PAW DFT in our DFT code, at the one k-point (¼, ¼, ¼) and at the film's own fixed lattice. r²SCAN found the structures, with the middle of a smooth cutoff at 330 eV in the searches and then at 540 eV. HSE06, DD-PBE0 and HISS are single points at those structures, at 510 eV. DD-PBE0 has 1/ε∞ = 0.254 of exact exchange, by the film's calculated ε∞, and HISS is a double range-separated hybrid. An even number of electrons was relaxed without spin, and then tested for a lower magnetic state in r²SCAN, but in the hybrids only at saddles with a narrow gap. \"HSE06, relaxed\" is no single point, but has each structure converged again in HSE06. At each charge DFT relaxed starting structures about the site, and for a full shell that stayed there a learned potential proposed more. The lowest form at the site was taken, which needn't be the lowest in the cell. Where hops were searched, it then settled, step by step, into any lower minimum that it reaches with its electrons kept, either over less than 0.2 eV or, if that minimum is no hop away, by a way no higher than its lowest hop. Values are for the settled form unless they say otherwise. H was searched throughout one sphere, of radius 3.5 Å about an O, so its forms lie at different places. At +1 it's a hydroxyl. At −1 it was searched as H⁻ on metal, and separately as a hydroxyl beside two electrons that metals trap within 4.2 Å of the H, and a level takes the lower of those in each method unless it says otherwise. That second search mostly began by drawing two metals together as the O between them made way, or by making room for a lone pair on any Sn, Sb or Ge. It had no learned potential, hops or settling, so how fast its form arises is unknown, and charge 0 wasn't started from it. A hop moves an O or H by over 1.5 Å to another site, or changes what an H is bonded to. It keeps any trapped electrons at every minimum and saddle on its way, and in r²SCAN has a barrier back of at least 0.15 eV. Its barrier is r²SCAN's highest saddle over the start, with no zero-point energy or correction for images. Where it has several, those within 0.1 eV of that one were tested too, and some lower ones, as where its prefactor is large. Its rate adds the waiting time over any of them that lengthens the wait by a quarter or more in some method. An untested one may still be the slowest. A rate is along that one way, and counts no time in any minimum but the start. A hop's end may fall further. A single hop may be undone, so these aren't the activation energies of diffusion. Climbing-image nudged elastic bands (NEBs) ran towards the likeliest neighbouring minima. A saddle was sought at each hump, and any that converged was relaxed down both sides, until saddles, or NEBs with no hump, joined the two ends, or a few rounds had run. The lowest hops found are given, with each sort of end in turn. Rates are from harmonic transition-state theory with quantum modes and no thermal expansion, times Skodje and Truhlar's tunnelling factor for a parabolic barrier. A prefactor is one saddle's rate divided by exp(−barrier/kT), so it includes the zero-point energy, which the barrier leaves out. Every method's rate has r²SCAN's prefactor, in which any other mode within 15 cm⁻¹ of zero counts as 15. The modes are the whole cell's, at the lower cutoff. Structures and charges are r²SCAN's. A metal counts as bonded to O and to H within 2.65 and 2.45 Å for In, 2.35 and 2.2 Å for Ga and 2.6 and 2.35 Å for Sn. A bond to O is broken or made if it passes that by 0.15 Å on both sides. Coordinates are in Å from the O, the vacant site, the H or the middle of two H.", "film's_making": "The film is modelled by 6 cubic and periodic cells of 155 atoms, with no surface and no hydrogen of their own. They're fully oxidised (In at +3, Ga at +3, Sn at +4), so no cation dopes them, and they have no carriers. A learned potential cooled each from a melt, at 30 K/ps from 1,900 to 700 K, at no pressure. Its cations began mixed at random, and cells so small can't show whether they would separate. r²SCAN relaxed the cells to zero pressure, though a cube keeps a shear stress, mostly of 1 to 2 GPa, and aged them: it put a vacancy (neutral, and +2) or a proton at each O, or a hydride beside each metal atom, relaxed, undid that and relaxed again, and kept forms that were over 0.04 eV lower with no O–O or metal–metal bond. A wider search can still find lower ones. A sputtered or ALD film isn't made so, and its structure may differ.", "known_errors": "A random sample of defects was repeated, across some tens of amorphous oxides of In or Sn with various other cations. At the same structures, 55 r²SCAN barriers differed in VASP by 0.04 eV (root mean square; 5% of their mean). Against the RPA at the same structures, 227 barriers differed by 14% of their mean in r²SCAN, 8% in HSE06, 7% in DD-PBE0 and 18% in HISS (root mean squares). On average r²SCAN's were 7% lower, and HISS's 7% higher. The following tests are of the same methods in amorphous In–Ga–Zn oxides, and not in this film. At 34 sites r²SCAN's search was repeated with twice the effort and another seed. Of their 50 lowest barriers, 37 stayed within 0.05 eV. The rest moved by a median of 24%, and three several-fold, mostly as the defect began in another form. At the full cutoff and with opposite finite differences, 12 hops' r²SCAN prefactors moved by 0.08 of a decade (root mean square; 20%), but the harmonic approximation itself wasn't tested. Converged again in cells eight times as large, in r²SCAN at the lower cutoff, 61 barriers moved by 0.10 eV (root mean square; 12% of their mean), and most where the defect rearranges the film widely. Nine more had saddles whose filled level lay over r²SCAN's conduction edge or within 0.3 eV of it, and at least four of those ionised. Even with their electrons kept at the defect, the nine fell by 25% on average (17% in HSE06 at those structures), and two by over 75%. ", "lab_check": "Nothing that this method gives for defects in this film has been checked against measurements. Against six measured amorphous oxides with Sn or Mg, HSE06's gaps were on average 31% too narrow, and HISS's and DD-PBE0's 12 and 15% off (root mean squares). What follows is of the same method in oxides of In, Ga and Zn alone. We found no measurement of single hops in a film, or of H⁻'s, so only H⁺'s long-range diffusion was tested. For H⁺ in crystalline In₂O₃, HSE06's diffusivity at 450 °C was 6 times the measured one, within our bar of 30 times, but its activation energy was 44% (0.21 eV) too high, which misses our bar of 25%. In amorphous InGaZnO₄, HSE06's diffusivity (a geometric mean of eight cells) was off from four measured ones by a factor of 12 (from the logarithms' root mean square), within the bar of 30, being about 12 times too low at 100 °C and 19 times too high at 400. Its activation energy was 54% (0.44 eV) over the slope through those four, which misses the bar of 25%, and the other methods' were 46 to 68% over. The search was widened after the first comparison, in which HSE06 had a factor of 14 and 61%. The four are from one study, by way of a later paper's figure, of films rich in H whose ratio we took to be 1:1:1, and don't lie on one line: deuterium's slope up to 200 °C is 0.89 eV, and H's from 300 °C is 1.29. In crystalline ZnO, where we set no bar as measured slopes disagree, HSE06's diffusivity at 300 °C was about 85 times two measured ones, which traps may lower. Models of films' anneals and transistors' drift that were built on like calculations have missed their tests against measurements.", "cell": {"atoms": "In40 Ga10 Sn10 O95", "side_Å": 12.67, "film's_density_g/cm³": 6.61}, "site": "cell 4, site 70, an O that was chosen at random, apart from its cell's others", "charges": [{"charge": "+1", "start": {"hydrogen_is": "a hydroxyl", "hydrogen": [{"nearest_O_Å": 0.99, "next_O_Å": 1.75, "between_those_O_Å": 2.73, "nearest_O's_metals": "In at 2.21 Å (6 O), In at 2.22 Å (6 O), In at 2.35 Å (6 O)", "Bader_charge_e": 0.62}]}, "search": "16 relaxations at neighbouring places, 22 NEBs and 23 saddles", "hops": [{"hop": "the proton moves to another O", "saddles_on_the_way": 1, "H_moves_Å": [1.74], "film's_change": {"furthest_move": "In by 0.24 Å"}, "saddle": {"its_unstable_mode_moves_most": "H", "hydrogen": [{"nearest_O_Å": 1.23, "next_O_Å": 1.28, "between_those_O_Å": 2.48, "nearest_O's_metals": "In at 2.18 Å (6 O), In at 2.24 Å (5 O), In at 2.32 Å (6 O)", "Bader_charge_e": 0.6}], "atoms_within_3.5_Å_of_the_moving_H_xyz": "H 0.00 0.00 0.00; O 0.10 0.83 0.90; O -0.12 -1.09 -0.65; In 1.23 -0.87 1.83; In -2.07 0.71 1.02; O 1.45 1.16 -1.64; In 1.93 -0.91 -1.45; O -2.32 0.75 -1.16; O -1.51 -1.15 1.97; O 2.69 -0.80 0.47; In -1.24 -2.64 0.51; In -1.74 -0.89 -2.29", "imaginary_wavenumber_cm⁻¹": 1241}, "end": {"hydrogen_is": "a hydroxyl", "hydrogen": [{"nearest_O_Å": 0.98, "next_O_Å": 2.14, "between_those_O_Å": 3.0, "nearest_O's_metals": "In at 2.26 Å (6 O), In at 2.27 Å (6 O), In at 2.37 Å (6 O)", "Bader_charge_e": 0.59}]}, "end_over_the_start_eV": {"r²SCAN": 0.49, "HSE06": 0.49, "DD-PBE0": 0.5, "HISS": 0.53, "HSE06, relaxed": 0.47}, "barrier_eV": {"r²SCAN": 0.97, "HSE06": 0.97, "DD-PBE0": 0.98, "HISS": 1.03, "HSE06, relaxed": 0.93}, "barrier's_range_across_methods": {"eV": 0.1, "percent_of_their_mean": 11}, "zero-point_change_eV": -0.12, "rates": {"100 °C": {"prefactor_THz": 1700.0, "log10_of_the_rate_per_second": {"r²SCAN": 2.1, "HSE06": 2.1, "DD-PBE0": 2.0, "HISS": 1.3, "HSE06, relaxed": 2.7}, "range_in_decades": 1.4, "H's_rate_over_D's": 6.8}, "250 °C": {"prefactor_THz": 340.0, "log10_of_the_rate_per_second": {"r²SCAN": 5.2, "HSE06": 5.2, "DD-PBE0": 5.1, "HISS": 4.6, "HSE06, relaxed": 5.6}, "range_in_decades": 1.0, "H's_rate_over_D's": 3.4}, "400 °C": {"prefactor_THz": 170.0, "log10_of_the_rate_per_second": {"r²SCAN": 7.0, "HSE06": 7.0, "DD-PBE0": 6.9, "HISS": 6.5, "HSE06, relaxed": 7.3}, "range_in_decades": 0.8, "H's_rate_over_D's": 2.5}}}, {"hop": "the proton moves to another O", "saddles_on_the_way": 2, "H_moves_Å": [1.67], "film's_change": {"furthest_move": "In by 0.81 Å", "move_over_0.5_Å": "1 In and 1 O", "bonds_broken": "1 In–O", "bonds_made": "1 In–O and 1 Ga–O"}, "saddle": {"its_unstable_mode_moves_most": "H", "hydrogen": [{"nearest_O_Å": 1.252, "next_O_Å": 1.26, "between_those_O_Å": 2.5, "nearest_O's_metals": "Ga at 1.95 Å (4 O), In at 2.19 Å (6 O), In at 2.23 Å (6 O)", "Bader_charge_e": 0.61}], "atoms_within_3.5_Å_of_the_moving_H_xyz": "H 0.00 0.00 0.00; O -1.25 -0.05 0.10; O 1.21 0.09 -0.34; O -0.31 2.03 -1.25; O 0.62 0.42 2.29; Sn 0.79 0.66 -2.33; Ga -1.81 1.81 -0.11; O 0.14 -2.55 0.28; In -1.46 -1.94 -1.08; O 0.02 -1.20 -2.48; In -1.62 -0.10 2.26; In 2.19 1.44 1.03; In 2.10 -1.97 -0.23; O -2.39 1.92 1.64", "imaginary_wavenumber_cm⁻¹": 1116}, "end": {"hydrogen_is": "a hydroxyl", "hydrogen": [{"nearest_O_Å": 0.989, "next_O_Å": 2.0, "between_those_O_Å": 2.96, "nearest_O's_metals": "Ga at 2.08 Å (5 O), In at 2.22 Å (6 O), In at 2.28 Å (6 O)", "Bader_charge_e": 0.61}]}, "end_over_the_start_eV": {"r²SCAN": 0.73, "HSE06": 0.83, "DD-PBE0": 0.83, "HISS": 1.01, "HSE06, relaxed": 0.82}, "barrier_eV": {"r²SCAN": 1.02, "HSE06": 1.22, "DD-PBE0": 1.23, "HISS": 1.55, "HSE06, relaxed": 1.21}, "barrier's_range_across_methods": {"eV": 0.52, "percent_of_their_mean": 42}, "zero-point_change_eV": -0.16, "rates": {"100 °C": {"prefactor_THz": 2200.0, "log10_of_the_rate_per_second": {"r²SCAN": 1.5, "HSE06": -1.1, "DD-PBE0": -1.3, "HISS": -5.6, "HSE06, relaxed": -1.0}, "range_in_decades": 7.1, "H's_rate_over_D's": 4.8}, "250 °C": {"prefactor_THz": 480.0, "log10_of_the_rate_per_second": {"r²SCAN": 4.8, "HSE06": 2.9, "DD-PBE0": 2.8, "HISS": -0.2, "HSE06, relaxed": 3.0}, "range_in_decades": 5.1, "H's_rate_over_D's": 3.0}, "400 °C": {"prefactor_THz": 230.0, "log10_of_the_rate_per_second": {"r²SCAN": 6.7, "HSE06": 5.2, "DD-PBE0": 5.1, "HISS": 2.8, "HSE06, relaxed": 5.3}, "range_in_decades": 3.9, "H's_rate_over_D's": 2.3}}}, {"hop": "the proton moves to another O", "saddles_on_the_way": 2, "H_moves_Å": [3.23], "film's_change": {"furthest_move": "In by 1.51 Å", "move_over_0.5_Å": "1 In and 3 O", "bonds_broken": "3 In–O", "bonds_made": "2 In–O"}, "saddle": {"its_unstable_mode_moves_most": "H", "hydrogen": [{"nearest_O_Å": 1.177, "next_O_Å": 1.31, "between_those_O_Å": 2.43, "nearest_O's_metals": "In at 2.16 Å (6 O), In at 2.20 Å (6 O), In at 2.21 Å (6 O)", "Bader_charge_e": 0.6}], "atoms_within_3.5_Å_of_the_moving_H_xyz": "H 0.00 0.00 0.00; O -0.95 -0.69 0.02; O 0.70 1.05 -0.32; In -1.69 1.12 -0.91; In 2.74 0.34 0.12; In -0.62 -2.34 -1.40; In -1.50 -1.21 2.10; O -1.47 2.29 0.97; O 0.51 -1.67 2.32; In 0.70 2.56 1.18; O 2.13 1.14 1.96; O 0.35 -1.34 -2.96; O 1.29 -3.01 -0.49", "imaginary_wavenumber_cm⁻¹": 931}, "end": {"hydrogen_is": "a hydroxyl", "hydrogen": [{"nearest_O_Å": 0.977, "next_O_Å": 2.14, "between_those_O_Å": 2.71, "nearest_O's_metals": "In at 2.20 Å (6 O), In at 2.23 Å (6 O), In at 2.27 Å (6 O)", "Bader_charge_e": 0.59}]}, "end_over_the_start_eV": {"r²SCAN": 0.92, "HSE06": 1.0, "DD-PBE0": 1.01, "HISS": 1.16, "HSE06, relaxed": 0.96}, "barrier_eV": {"r²SCAN": 1.13, "HSE06": 1.17, "DD-PBE0": 1.19, "HISS": 1.32, "HSE06, relaxed": 1.16}, "barrier's_range_across_methods": {"eV": 0.19, "percent_of_their_mean": 16}, "zero-point_change_eV": -0.12, "rates": {"100 °C": {"prefactor_THz": 360.0, "log10_of_the_rate_per_second": {"r²SCAN": -0.8, "HSE06": -1.3, "DD-PBE0": -1.5, "HISS": -3.3, "HSE06, relaxed": -1.1}, "range_in_decades": 2.5, "H's_rate_over_D's": 4.0}, "250 °C": {"prefactor_THz": 110.0, "log10_of_the_rate_per_second": {"r²SCAN": 3.1, "HSE06": 2.8, "DD-PBE0": 2.6, "HISS": 1.3, "HSE06, relaxed": 2.9}, "range_in_decades": 1.8, "H's_rate_over_D's": 2.7}, "400 °C": {"prefactor_THz": 62.0, "log10_of_the_rate_per_second": {"r²SCAN": 5.3, "HSE06": 5.0, "DD-PBE0": 4.9, "HISS": 3.9, "HSE06, relaxed": 5.1}, "range_in_decades": 1.4, "H's_rate_over_D's": 2.2}}}]}, {"charge": "−1", "start": {"hydrogen_is": "H on metal", "hydrogen": [{"nearest_O_Å": 2.488, "its_metals": "In at 1.83 Å (5 O), In at 2.02 Å (5 O)", "Bader_charge_e": -0.46}]}, "search": "22 relaxations at neighbouring places, 11 NEBs and 19 saddles", "ionising": "It can give electrons to the conduction band, as it becomes a hydroxyl. In r²SCAN the lowest such way found has its top 0.81 eV over the start. That is only an upper bound, and has no rate, since the band lies well over its true edge at this k-point. That way is lower than any hop that was found at this charge, so in r²SCAN it would probably ionise first.", "hops": [{"hop": "H moves among the metals", "saddles_on_the_way": 1, "H_moves_Å": [3.0], "film's_change": {"furthest_move": "O by 1.81 Å", "move_over_0.5_Å": "4 O and 1 Ga", "bonds_broken": "3 In–O", "bonds_made": "3 In–O"}, "saddle": {"its_unstable_mode_moves_most": "H", "hydrogen": [{"nearest_O_Å": 2.21, "its_metals": "Ga at 1.72 Å (4 O), In at 1.95 Å (6 O)", "Bader_charge_e": -0.43}], "atoms_within_3.5_Å_of_the_moving_H_xyz": "H 0.00 0.00 0.00; Ga -1.29 0.48 -1.02; In -1.02 -1.13 1.22; O 1.43 -0.74 1.51; O -2.02 0.95 0.72; O 0.23 0.89 -2.24; O -1.81 -1.31 -1.17; O 2.23 -0.88 -1.33; In 2.82 0.37 0.19; O -0.86 0.04 3.09; Ga 0.88 2.57 -1.79; O -0.54 3.24 -0.87", "imaginary_wavenumber_cm⁻¹": 182}, "end": {"hydrogen_is": "H on metal", "hydrogen": [{"nearest_O_Å": 2.428, "its_metals": "Ga at 1.76 Å (4 O), In at 2.17 Å (5 O)", "Bader_charge_e": -0.49}]}, "end_over_the_start_eV": {"r²SCAN": 0.41, "HSE06": 0.38, "DD-PBE0": 0.38, "HISS": 0.37}, "barrier_eV": {"r²SCAN": 1.24, "HSE06": 1.26, "DD-PBE0": 1.27, "HISS": 1.35, "HSE06, relaxed": 1.24}, "barrier's_range_across_methods": {"eV": 0.11, "percent_of_their_mean": 8}, "zero-point_change_eV": -0.03, "rates": {"100 °C": {"prefactor_THz": 220.0, "log10_of_the_rate_per_second": {"r²SCAN": -2.4, "HSE06": -2.7, "DD-PBE0": -2.8, "HISS": -3.9, "HSE06, relaxed": -2.4}, "range_in_decades": 1.4, "H's_rate_over_D's": 1.0}, "250 °C": {"prefactor_THz": 220.0, "log10_of_the_rate_per_second": {"r²SCAN": 2.4, "HSE06": 2.2, "DD-PBE0": 2.1, "HISS": 1.4, "HSE06, relaxed": 2.4}, "range_in_decades": 1.0, "H's_rate_over_D's": 1.0}, "400 °C": {"prefactor_THz": 220.0, "log10_of_the_rate_per_second": {"r²SCAN": 5.1, "HSE06": 4.9, "DD-PBE0": 4.8, "HISS": 4.3, "HSE06, relaxed": 5.1}, "range_in_decades": 0.8, "H's_rate_over_D's": 1.0}}, "notes": ["At the end, relaxing in HSE06 led to another structure, with a move of 1.2 Å, so that has no value."]}, {"hop": "H moves among the metals", "saddles_on_the_way": 1, "H_moves_Å": [3.93], "film's_change": {"furthest_move": "O by 1.76 Å", "move_over_0.5_Å": "5 O, 1 In and 1 Ga", "bonds_broken": "4 In–O", "bonds_made": "4 In–O and 1 Sn–O"}, "saddle": {"its_unstable_mode_moves_most": "H", "hydrogen": [{"nearest_O_Å": 2.226, "its_metals": "In at 1.82 Å (6 O), In at 1.85 Å (6 O)", "Bader_charge_e": -0.38}], "atoms_within_3.5_Å_of_the_moving_H_xyz": "H 0.00 0.00 0.00; In -0.15 1.62 0.81; In 0.59 -1.72 0.35; O -1.34 -1.36 -1.14; O 0.84 -0.20 2.07; O -0.55 1.66 -1.45; O 1.75 -1.05 -1.37; In -0.08 -0.10 -2.47; O -2.33 1.30 0.98; O 2.10 2.18 0.93; In -3.20 -0.48 -0.53; In 2.95 0.22 1.79", "imaginary_wavenumber_cm⁻¹": 166}, "end": {"hydrogen_is": "H on metal", "hydrogen": [{"nearest_O_Å": 2.338, "its_metals": "In at 1.80 Å (4 O), In at 2.09 Å (6 O)", "Bader_charge_e": -0.38}]}, "end_over_the_start_eV": {"r²SCAN": 0.43, "HSE06": 0.41, "DD-PBE0": 0.41, "HISS": 0.45, "HSE06, relaxed": 0.41}, "barrier_eV": {"r²SCAN": 1.31, "HSE06": 1.3, "DD-PBE0": 1.3, "HISS": 1.36, "HSE06, relaxed": 1.29}, "barrier's_range_across_methods": {"eV": 0.07, "percent_of_their_mean": 5}, "zero-point_change_eV": 0.0, "rates": {"100 °C": {"prefactor_THz": 12.0, "log10_of_the_rate_per_second": {"r²SCAN": -4.6, "HSE06": -4.4, "DD-PBE0": -4.5, "HISS": -5.3, "HSE06, relaxed": -4.4}, "range_in_decades": 0.9, "H's_rate_over_D's": 1.0}, "250 °C": {"prefactor_THz": 14.0, "log10_of_the_rate_per_second": {"r²SCAN": 0.5, "HSE06": 0.7, "DD-PBE0": 0.6, "HISS": 0.1, "HSE06, relaxed": 0.7}, "range_in_decades": 0.6, "H's_rate_over_D's": 1.0}, "400 °C": {"prefactor_THz": 15.0, "log10_of_the_rate_per_second": {"r²SCAN": 3.4, "HSE06": 3.5, "DD-PBE0": 3.4, "HISS": 3.0, "HSE06, relaxed": 3.5}, "range_in_decades": 0.5, "H's_rate_over_D's": 1.1}}}]}], "note_on_the_runs": "A run of rough relaxations has up to four, with the time of all and the steps of the longest.", "run_times": ["rough r²SCAN relaxations of a search, in our DFT code, 10 runs (156 atoms): 329 to 1,771 s each on 4 vCPUs (AMD EPYC, Intel Xeon).", "rough r²SCAN bands, with their saddles and descents, in our DFT code, 33 runs (156 atoms): 349 to 6,584 s each on 4 vCPUs (AMD EPYC, Intel Xeon).", "r²SCAN saddle search and single point, in our DFT code, 6 runs (156 atoms): 207 to 847 s each on 8 vCPUs (AMD EPYC, Intel Xeon).", "single points in HSE06, DD-PBE0, HISS, with the search for lower states, in our DFT code, 10 runs (156 atoms): 37 to 65 s each on one H100.", "HSE06 saddle search and single point, in our DFT code, 5 runs (156 atoms): 30 to 52 s each on one H100.", "r²SCAN relaxation and single point, in our DFT code, 5 runs (156 atoms): 171 to 361 s each on 8 vCPUs (AMD EPYC, Intel Xeon).", "HSE06 relaxation and single point, in our DFT code, 5 runs (156 atoms): 21 to 31 s each on one H100.", "the whole cell's rough r²SCAN force constants, by finite differences, in our DFT code, 7 runs (156 atoms): 153 to 196 s each on one H100."]}